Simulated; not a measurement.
{"formula": "MgTi2(PO4)3", "space_group": "R-3c", "property": "surface energy and band edges", "of": {"face": "(0 1 -1 2)", "termination": "half a plane of O, with half a plane of Mg at 0.20 Å, half a plane of O at 0.40 Å and O at 1.20 Å beneath it as cut"}, "method": {"name": "r²SCAN on a slab, with HSE06 for the band edges that are marked so", "program": "dft"}, "notes": ["The cut isn't flat, but goes round some atoms.", "The cut breaks 5.5 Mg–O (2.15 Å), 2.8 P–O (1.54 Å) and 2.8 Ti–O (2.07 Å) bonds per nm², for the two new faces together.", "The slab is bare and stoichiometric. A learned potential (PET-OMat) chose its cut and starting positions, from which r²SCAN relaxed it, with its middle held.", "The remaining notes are on the crystal's structure and ground state.", "r²SCAN can choose the wrong magnetic order, or give one to a crystal that really has none."], "caution": "Some of these results are doubtful; see the notes after them.", "values": {"surface_energy_J_per_m2": null, "ionisation_energy_eV": null, "electron_affinity_eV": null}, "structure": {"cell": {"a": 8.594, "c": 20.466}, "sites": [["Mg", "6b", 0, 0, 0], ["Ti", "12c", 0, 0, 0.1441], ["P", "18e", 0.2962, 0, 0.25], ["O", "36f", 0.0085, 0.198, 0.3109], ["O", "36f", 0.0169, 0.183, 0.9252]], "relaxed_in": "r²SCAN", "starting_structure": "a calculated one from the Materials Project", "slab": {"atoms": 108, "thickness_A": 18.1, "surface_cell": {"a": 8.44, "b": 8.59, "gamma": 90.0}}}, "ground_state": {"method": "r²SCAN", "program": "dft", "energy_above_hull_meV_per_atom": 9, "magnetic_order": "ferromagnetic", "kind_of_order_is_decided_in_this_method": false}, "notes_on_the_results": {"notes": ["The slab, or the cell that it's set against, may not have kept the crystal's state of spins and orbitals. So its figures are unreliable, and none is given as a value.", "In r²SCAN+U (U = 1.4 eV on Ti) the crystal has a gap of 0.25 eV. Here it's relaxed and cut without the U, which our slabs keep only for closed shells, or for magnets with a clear gap. The slab's d or f electrons may still have settled in other orbitals than the crystal's, which isn't checked directly.", "The remaining notes are on the crystal's structure and ground state.", "The magnetic order is undecided, since the lowest states are too close to rank with confidence.", "The gap depends on the order: in r²SCAN and on the same k-points, another state, with opposed spins and no net moment, has a gap that is 0.05 eV wider.", "Without a U, the gap in r²SCAN of a compound with moments on an open d shell can be several times too narrow."], "on_the_method": {"known_error": "None applies, since it gives no value."}}, "run_times": {"this_property": ["The learned potential PET-OMat, first guess at the structure, which DFT may not use (36 atoms): 11 s on 4 vCPUs (AMD EPYC).", "The learned potential PET-OMat, screening and relaxations of candidate slabs, 5 runs: from 10 s (at most 96 atoms) to 16 min (at most 200 atoms, 11 faces) on 16 vCPUs, summing to 27 min.", "r²SCAN relaxation in a fixed cell, 10 runs (spin-polarised, cell with vacuum): from 1.8 min (108 atoms, 6 k-points, 7 steps) to 29 min (144 atoms, 9 k-points, 5 steps) on 16 vCPUs, summing to 91 min.", "r²SCAN relaxation in a fixed cell (216 atoms, 9 k-points, spin-polarised, cell with vacuum, 8 steps): 22 min on 32 vCPUs (Intel Xeon).", "r²SCAN single point, 17 runs: from 11 s (72 atoms, 4 k-points, cell with vacuum) to 22 min (216 atoms, 20 k-points, spin-polarised, cell with vacuum) on 16 vCPUs, summing to 99 min.", "r²SCAN single point, 2 runs (216 atoms, 20 k-points, spin-polarised, cell with vacuum): 24 to 41 min each on 32 vCPUs (Intel Xeon).", "r²SCAN single point with band energies, 4 runs (spin-polarised): from 10 s (36 atoms, 50 k-points, bands at 1 k-point) to 31 min (216 atoms, 20 k-points, bands at 14 k-points, cell with vacuum) on 16 vCPUs, summing to 48 min.", "r²SCAN single point with band energies (36 atoms, 16 k-points, bands at 1 k-point, spin-polarised): 23 s on 4 vCPUs (Intel Xeon).", "r²SCAN single point with band energies (216 atoms, 20 k-points, bands at 14 k-points, spin-polarised, cell with vacuum): 46 min on 32 vCPUs (Intel Xeon).", "HSE06 single point with band energies, 3 runs (36 atoms, 16 k-points, spin-polarised): from 65 s to 1.8 min (both of those: bands at 3 k-points) on 16 vCPUs, summing to 4.2 min.", "PBEsol+U single point, 2 runs (36 atoms, 9 k-points, spin-polarised): 21 to 30 s each on 4 vCPUs (Intel Xeon).", "PBEsol+U search for the lowest filling of the orbitals (36 atoms, 9 k-points, spin-polarised, light settings): 4.3 min on 4 vCPUs (Intel Xeon).", "HSE06 single point, 2 runs (4 k-points, cell with vacuum): 2.8 min (72 atoms) and 17 min (108 atoms, spin-polarised) on 16 vCPUs (Intel Xeon).", "HSE06 single point, 2 runs (144 atoms, 4 k-points, spin-polarised, cell with vacuum): 21 to 26 min each on 32 vCPUs (Intel Xeon).", "Together these used 174 vCPU-hours.", "These runs were for 4 cuts of its faces together."]}}